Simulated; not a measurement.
{"formula": "Hf4AlSi", "space_group": "I422", "property": "Bader charges", "method": {"name": "r²SCAN, with Bader's analysis of the density", "program": "our DFT code", "known_error": "In our tests on over 100 crystals, our DFT code's and VASP's mean charges of an element differed by 0.01 e in the median, and by about 0.3 e at most, in perchlorates, where our DFT code's match a calculation with all the electrons."}, "notes": ["A Bader charge is not an oxidation state: in a salt it's usually smaller, and in an alloy it also counts how the atoms share the space.", "Our own script averages the atoms' charges, and gives any maximum of the density on a bond between two like atoms of a non-metal or metalloid to those atoms.", "Electrons between the atoms, as in an electride, count as an atom's unless the density has a maximum there.", "The values leave out spin–orbit coupling."], "structure": {"cell": {"a": 6.671, "c": 5.217}, "sites": [["Hf", "8j", 0.1541, 0.6541, 0.25], ["Al", "2a", 0, 0, 0], ["Si", "2b", 0, 0, 0.5]], "relaxed_in": "r²SCAN", "starting_structure": "a calculated one from the Materials Project"}, "values": {"mean_charges_e": {"Hf": 0.75, "Al": -0.72, "Si": -2.3}, "mean_basin_volumes_Å3": {"Hf": 18.5, "Al": 17.8, "Si": 24.3}}, "ground_state": {"method": "r²SCAN", "program": "our DFT code", "energy_above_hull_meV_per_atom": 10, "magnetic_order": "none"}, "run_times": {"this_property": ["Our DFT code, r²SCAN single point with Bader charges (6 atoms, 768 k-points): 42 s on 4 vCPUs (AMD EPYC)."]}}